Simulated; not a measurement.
{"material": "amorphous Zr₇₉Ti₂₁ oxide", "nominal_atomic_percent": {"O": 66.67, "Ti": 7.0, "Zr": 26.33}, "how_its_cells_were_made": "The learned potential PET-MAD-S 1.6 cooled 6 melts of about 100 atoms (starting temperature 3200 to 3900 K) at 71 to 240 K/ps, with its pressure corrected to DFT's, to 45% of their starting temperature, and then to 300 K in a few ps. VASP, in r²SCAN+rVV10 without spin, then relaxed each glass's atoms and volume at 0 K. Springs kept the hot anions from pairing. So fast a quench leaves more disorder than a real glass has, and the composition may really crystallise or unmix.", "cell": "Number 1 of 6. One cell's values scatter about the glass's.", "atoms_in_the_cell": {"O": 66, "Ti": 7, "Zr": 26}, "structure": {"method": "A learned potential's quench, last relaxed in r²SCAN+rVV10 by our DFT code.", "cubic_cell_side_angstrom": 10.604, "positions_angstrom": {"O": [[1.05, 10.21, 8.5], [7.01, 7.35, 10.5], [10.35, 1.67, 3.62], [5.71, 10.39, 6.24], [4.39, 10.06, 3.85], [6.06, 2.87, 6.66], [0.52, 4.59, 8.37], [7.86, 3.49, 10.15], [8.29, 6.32, 6.14], [7.82, 10.06, 9.43], [0.57, 7.29, 8.86], [10.18, 5.09, 1.13], [3.74, 8.62, 1.58], [3.84, 8.65, 6.06], [0.02, 7.22, 6.14], [3.38, 7.28, 3.96], [2.54, 5.21, 0.1], [7.38, 0.87, 1.06], [3.14, 7.89, 9.37], [8.87, 8.93, 7.33], [5.8, 6.72, 3.39], [9.44, 5.74, 3.85], [2.41, 6.82, 6.98], [7.17, 0.68, 4.09], [8.6, 3.48, 3.67], [6.41, 9.01, 1.55], [1.93, 2.45, 7.77], [2.01, 1.55, 5.24], [6.45, 4.63, 4.74], [5.5, 8.49, 8.45], [9.89, 8.2, 0.34], [5.34, 6.74, 6.16], [4.27, 1.21, 1.97], [3.82, 0.4, 7.83], [0.77, 3.86, 4.98], [8.86, 3.7, 6.48], [6.15, 1.84, 9.08], [2.14, 10.55, 0.47], [3.8, 4.41, 2.74], [7.78, 0.84, 7.35], [1.64, 10.56, 2.97], [7.07, 8.46, 4.89], [9.72, 2.64, 1.37], [3.77, 2.19, 10.17], [1.22, 2.52, 10.51], [9.52, 9.76, 4.79], [10.16, 0.04, 10.4], [1.7, 9.74, 5.54], [0.44, 7.88, 3.69], [10.28, 1.05, 6.42], [1.71, 2.82, 2.44], [3.46, 4.39, 5.77], [1.41, 5.55, 2.79], [9.44, 10.57, 2.16], [4.15, 5.7, 8.27], [8.56, 7.82, 2.52], [4.39, 1.95, 4.72], [9.62, 2.3, 8.6], [6.55, 4.78, 8.24], [7.34, 5.4, 1.65], [1.58, 7.58, 1.08], [8.83, 5.64, 9.28], [5.08, 10.4, 10.27], [5.32, 3.89, 0.62], [4.94, 6.48, 0.98], [6.31, 2.55, 2.61]], "Ti": [[8.27, 4.72, 5.06], [0.41, 0.39, 4.82], [6.87, 7.28, 1.96], [4.13, 7.49, 7.62], [3.2, 10.24, 2.13], [5.22, 7.9, 4.8], [5.38, 1.07, 3.57]], "Zr": [[8.35, 1.67, 2.68], [9.55, 0.17, 8.41], [6.8, 5.3, 10.18], [2.38, 1.17, 9.13], [5.94, 10.58, 8.33], [9.39, 7.0, 7.81], [7.52, 2.93, 8.01], [8.35, 9.6, 0.72], [5.85, 4.56, 2.69], [1.05, 8.85, 10.1], [5.73, 1.84, 0.42], [9.89, 3.88, 10.11], [3.1, 6.58, 2.05], [10.46, 6.95, 1.95], [5.06, 8.38, 10.51], [7.71, 10.22, 5.72], [0.51, 1.06, 1.5], [2.69, 3.3, 4.39], [9.19, 7.66, 4.7], [3.55, 0.17, 5.85], [0.3, 3.01, 6.84], [10.52, 3.99, 2.97], [5.24, 4.65, 6.61], [2.08, 5.88, 8.79], [1.84, 7.76, 5.28], [2.97, 3.47, 0.87]]}}, "density": {"method": "The volume that VASP's r²SCAN+rVV10 gave after the learned potential's quench.", "known_error": "It was 4% from the measured density (root mean square) in 45 oxide glasses and dense films.", "g_per_cm3": 5.24}, "thermal_conductivity": {"method": "Calculated by the harmonic theory of Allen and Feldman, in r²SCAN+rVV10 without spin, by our plane-wave PAW DFT code. That relaxed the cell's atoms again at its volume, to 0.003 eV/Å, and found its force constants by perturbation theory, at 500 eV and Γ. They were interpolated to 4×4×4 wavevectors, with the long-ranged forces of the Born charges. A mode's diffusivity sums its couplings to the others by the heat flux, and we gave that sum's delta function a Gaussian's standard deviation of 1.2 meV, which is four spacings of the lower half of the modes. The modes have Bose–Einstein statistics, and the structure is frozen at every temperature. Anharmonicity, the long free paths of sound waves, any electrons' heat and a film's interfaces are left out.", "known_error": "It usually reads low, and it failed its check on films. For about 55 bulk oxide glasses at room temperature, it gave a median 0.8 of the measured value, and 0.65 to 1.1 for eight in ten. About a quarter of those were measured as diffusivities, which we multiplied by our own heat capacities. For 19 oxide and nitride films the median was 0.8 too, but that range was 0.5 to 1.6, and it predicted the changes between one laboratory's films no better than assuming none. In–Zn and In–Ga–Zn oxides read 0.45 to 0.75, and no oxide of Hf or Zr could be checked. Other temperatures are nearly unchecked, and the cold values can be much lower still, as Si₃N₄'s was at 100 K.", "at_300_k_w_per_m_k": 1.07, "along_x_y_and_z_at_300_k_w_per_m_k": [1.11, 0.993, 1.1], "by_temperature_w_per_m_k": {"100 K": 0.492, "150 K": 0.717, "200 K": 0.878, "250 K": 0.99, "300 K": 1.07, "400 K": 1.16, "500 K": 1.22, "600 K": 1.25}}, "dielectric_response": {"method": "Perturbation theory in r²SCAN+rVV10 by our DFT code, on a shifted 2×2×2 mesh, with the ions' part from the harmonic modes at Γ. One soft mode can dominate that part in a cell.", "known_error": "These weren't themselves checked against measurements. In 356 oxide cells both constants were a median 2% above those of a method in VASP, whose static constant erred by about 25% against measured oxides. That one was 1.6 to 1.8 times too high for five of nine films with much La or Zr, and only 0.4 to 0.6 of the four highest measured constants, those of Nb₂O₅, SrTa₂O₆, LaLuO₃ and a bismuth borate.", "electronic_dielectric_constant": 4.98, "static_dielectric_constant": 26.5, "mean_born_charges_e": {"O": -2.61, "Ti": 4.97, "Zr": 5.29}}, "notes_on_the_results": {"remarks": ["1 of the 6 melts showed Bragg peaks at first, and ended amorphous only when cooled again, faster."]}, "run_times": ["r²SCAN+rVV10 relaxation, perturbation theory with a field and Allen–Feldman sums in our DFT code (99 atoms): 506 s on 16 vCPUs (AMD EPYC)."]}